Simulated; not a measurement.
{"series": "Guests making the same hops into vacancies of amorphous Ta₄N: hop 3, between sites of Ta", "what_changes": "the guest", "about": "These values are gathered from the members' own records, and the series may have further members that aren't given here. A pair of members is compared in the methods that have both. The methods disagree on it if two put it in opposite orders, each by more than any stated margin, and it's otherwise too close to tell if one is within that margin. Signs are counted likewise. A percentage is null where the mean size is within the margin. Agreement between methods doesn't show that they're right.", "quantities": [{"quantity": "the energy of putting the guest on that site, against both elements, in eV", "methods_and_checks": ["Plane-wave PAW DFT, on paths that a learned potential proposed, in cells of 100 to 120 atoms that learned potentials quenched. The other methods are single points on them, and PBEsol's and RPBE's are scaled to their own volumes. This sort of host hasn't been checked. In metallic glasses, changes between guests in the main method's mean activation over the host's own atom missed those in measured activation energies of diffusion by 105% of their size. Sites differ, and one guest's barriers in one host scatter by a median 60% of their mean."], "members": [{"member": "Li", "r²SCAN": 1.11, "PBEsol": 1.15, "RPBE": 0.96}, {"member": "Be", "r²SCAN": 0.88, "PBEsol": 0.92, "RPBE": 0.76}, {"member": "B", "note": "With no vacancy beside it, the guest slid 1.2 Å off the site.", "r²SCAN": 1.03, "PBEsol": 1.14, "RPBE": 0.96}, {"member": "Na", "r²SCAN": 2.69, "PBEsol": 2.83, "RPBE": 2.67}, {"member": "Al", "r²SCAN": 0.04, "PBEsol": 0.1, "RPBE": 0.03}, {"member": "Si", "r²SCAN": -0.17, "PBEsol": -0.2, "RPBE": -0.16}, {"member": "P", "r²SCAN": -0.75, "PBEsol": -0.72, "RPBE": -0.6}, {"member": "K", "r²SCAN": 5.11, "PBEsol": 5.02, "RPBE": 5.17}, {"member": "Ti", "r²SCAN": -0.32, "PBEsol": -0.33, "RPBE": -0.3}, {"member": "V", "r²SCAN": 0.18, "PBEsol": 0.2, "RPBE": 0.15}, {"member": "Cr"}, {"member": "Mn"}, {"member": "Fe"}, {"member": "Co"}, {"member": "Ni"}, {"member": "Cu", "r²SCAN": 0.86, "PBEsol": 0.89, "RPBE": 0.73}, {"member": "Zn", "r²SCAN": 0.6, "PBEsol": 0.68, "RPBE": 0.58}, {"member": "Ga", "r²SCAN": 0.1, "PBEsol": 0.18, "RPBE": 0.15}, {"member": "Ge", "r²SCAN": 0.03, "PBEsol": 0.01, "RPBE": 0.08}, {"member": "Y", "r²SCAN": 0.96, "PBEsol": 0.83, "RPBE": 0.87}, {"member": "Zr", "r²SCAN": -0.13, "PBEsol": -0.17, "RPBE": -0.14}, {"member": "Nb", "r²SCAN": -0.02, "PBEsol": -0.01, "RPBE": -0.02}, {"member": "Mo", "r²SCAN": 0.3, "PBEsol": 0.28, "RPBE": 0.27}, {"member": "Ru", "r²SCAN": -0.1, "PBEsol": -0.02, "RPBE": -0.11}, {"member": "Rh", "r²SCAN": -0.48, "PBEsol": -0.41, "RPBE": -0.51}, {"member": "Pd", "r²SCAN": -0.12, "PBEsol": -0.15, "RPBE": -0.2}, {"member": "Ag", "r²SCAN": 1.24, "PBEsol": 1.15, "RPBE": 1.15}, {"member": "In", "r²SCAN": 0.83, "PBEsol": 0.95, "RPBE": 1.02}, {"member": "Sn", "r²SCAN": 0.55, "PBEsol": 0.64, "RPBE": 0.66}, {"member": "Sb", "r²SCAN": 0.55, "PBEsol": 0.56, "RPBE": 0.64}, {"member": "La", "r²SCAN": 1.87, "PBEsol": 1.66, "RPBE": 1.77}, {"member": "Hf", "r²SCAN": -0.17, "PBEsol": -0.18, "RPBE": -0.14}, {"member": "W", "r²SCAN": 0.54, "PBEsol": 0.48, "RPBE": 0.49}, {"member": "Re", "r²SCAN": 0.21, "PBEsol": 0.27, "RPBE": 0.24}, {"member": "Ir", "r²SCAN": -0.74, "PBEsol": -0.59, "RPBE": -0.71}, {"member": "Pt", "r²SCAN": -0.97, "PBEsol": -0.83, "RPBE": -0.93}, {"member": "Au", "r²SCAN": 0.21, "PBEsol": 0.22, "RPBE": 0.2}, {"member": "Bi", "r²SCAN": 1.66, "PBEsol": 1.62, "RPBE": 1.73}]}, {"quantity": "the guest's binding to the vacancy, positive where they attract, in eV", "methods_and_checks": ["Plane-wave PAW DFT, on paths that a learned potential proposed, in cells of 100 to 120 atoms that learned potentials quenched. The other methods are single points on them, and PBEsol's and RPBE's are scaled to their own volumes. This sort of host hasn't been checked. In metallic glasses, changes between guests in the main method's mean activation over the host's own atom missed those in measured activation energies of diffusion by 105% of their size. Sites differ, and one guest's barriers in one host scatter by a median 60% of their mean."], "members": [{"member": "Li", "note": "Beside the vacancy the guest led to an arrangement that is lower for the host's own atom too, and that gain would count as binding."}, {"member": "Be", "note": "Its record lists a doubt.", "r²SCAN": 0.74, "PBEsol": 0.69, "RPBE": 0.66}, {"member": "B", "note": "The guest's places with and without the vacancy are 1.0 Å apart, so the difference between two sites might count as binding."}, {"member": "Na", "note": "The guest's places with and without the vacancy are 2.8 Å apart, so the difference between two sites would count as binding."}, {"member": "Al", "r²SCAN": 0.6, "PBEsol": 0.55, "RPBE": 0.53}, {"member": "Si", "r²SCAN": 0.44, "PBEsol": 0.48, "RPBE": 0.4}, {"member": "P", "note": "Its record lists a doubt.", "r²SCAN": 0.91, "PBEsol": 0.82, "RPBE": 0.86}, {"member": "K", "note": "The guest's places with and without the vacancy are 1.6 Å apart, so the difference between two sites might count as binding."}, {"member": "Ti", "note": "Beside the vacancy the guest led to an arrangement that is lower for the host's own atom too, and that gain would count as binding."}, {"member": "V", "r²SCAN": 0.17, "PBEsol": 0.0, "RPBE": 0.02}, {"member": "Cr"}, {"member": "Mn"}, {"member": "Fe"}, {"member": "Co"}, {"member": "Ni"}, {"member": "Cu", "r²SCAN": 0.66, "PBEsol": 0.61, "RPBE": 0.57}, {"member": "Zn", "r²SCAN": 0.68, "PBEsol": 0.63, "RPBE": 0.6}, {"member": "Ga", "r²SCAN": 0.61, "PBEsol": 0.6, "RPBE": 0.56}, {"member": "Ge", "note": "Its record lists a doubt.", "r²SCAN": 0.64, "PBEsol": 0.6, "RPBE": 0.6}, {"member": "Y", "note": "The guest's places with and without the vacancy are 3.0 Å apart, so the difference between two sites would count as binding."}, {"member": "Zr", "note": "The pair falls from its start with hardly any barrier, so that is no resting place."}, {"member": "Nb", "r²SCAN": 0.12, "PBEsol": 0.1, "RPBE": 0.1}, {"member": "Mo", "note": "Its record lists a doubt.", "r²SCAN": 0.19, "PBEsol": 0.14, "RPBE": 0.14}, {"member": "Ru", "note": "Its record lists a doubt.", "r²SCAN": 0.43, "PBEsol": 0.39, "RPBE": 0.35}, {"member": "Rh", "r²SCAN": 0.42, "PBEsol": 0.41, "RPBE": 0.35}, {"member": "Pd", "r²SCAN": 0.53, "PBEsol": 0.49, "RPBE": 0.47}, {"member": "Ag", "r²SCAN": 0.72, "PBEsol": 0.65, "RPBE": 0.66}, {"member": "In", "r²SCAN": 0.85, "PBEsol": 0.81, "RPBE": 0.81}, {"member": "Sn", "note": "Its record lists a doubt.", "r²SCAN": 0.96, "PBEsol": 0.91, "RPBE": 0.93}, {"member": "Sb", "note": "Its record lists a doubt.", "r²SCAN": 1.15, "PBEsol": 1.07, "RPBE": 1.07}, {"member": "La", "note": "The guest's places with and without the vacancy are 2.3 Å apart, so the difference between two sites would count as binding."}, {"member": "Hf", "r²SCAN": 0.2, "PBEsol": 0.21, "RPBE": 0.2}, {"member": "W", "note": "Its record lists a doubt.", "r²SCAN": 0.06, "PBEsol": 0.02, "RPBE": 0.03}, {"member": "Re", "note": "Its record lists a doubt.", "r²SCAN": 0.25, "PBEsol": 0.2, "RPBE": 0.19}, {"member": "Ir", "r²SCAN": 0.31, "PBEsol": 0.31, "RPBE": 0.24}, {"member": "Pt", "r²SCAN": 0.42, "PBEsol": 0.39, "RPBE": 0.37}, {"member": "Au", "note": "Its record lists a doubt.", "r²SCAN": 0.65, "PBEsol": 0.59, "RPBE": 0.59}, {"member": "Bi", "note": "Its record lists a doubt.", "r²SCAN": 1.46, "PBEsol": 1.37, "RPBE": 1.38}]}, {"quantity": "the hop's barrier, in eV", "methods_and_checks": ["Plane-wave PAW DFT, on paths that a learned potential proposed, in cells of 100 to 120 atoms that learned potentials quenched. The other methods are single points on them, and PBEsol's and RPBE's are scaled to their own volumes. This sort of host hasn't been checked. In metallic glasses, changes between guests in the main method's mean activation over the host's own atom missed those in measured activation energies of diffusion by 105% of their size. Sites differ, and one guest's barriers in one host scatter by a median 60% of their mean."], "members": [{"member": "Li", "r²SCAN": 0.45, "PBEsol": 0.47, "RPBE": 0.4}, {"member": "Be", "note": "Its record lists a doubt.", "r²SCAN": 1.12, "PBEsol": 1.13, "RPBE": 1.05}, {"member": "B", "note": "Its record lists a doubt.", "r²SCAN": 1.06, "PBEsol": 1.02, "RPBE": 0.99}, {"member": "Na", "note": "From both sites the guest relaxed to within 1 Å of one place, so it makes no hop between them."}, {"member": "Al", "r²SCAN": 0.61, "PBEsol": 0.61, "RPBE": 0.5}, {"member": "Si", "r²SCAN": 0.5, "PBEsol": 0.57, "RPBE": 0.43}, {"member": "P", "note": "Its record lists a doubt.", "r²SCAN": 0.9, "PBEsol": 0.82, "RPBE": 0.92}, {"member": "K", "note": "From both sites the guest relaxed to within 1 Å of one place, so it makes no hop between them."}, {"member": "Ti", "note": "Its record lists a doubt.", "r²SCAN": 0.99, "PBEsol": 0.97, "RPBE": 0.91}, {"member": "V", "r²SCAN": 0.74, "PBEsol": 0.73, "RPBE": 0.65}, {"member": "Cr"}, {"member": "Mn"}, {"member": "Fe"}, {"member": "Co"}, {"member": "Ni"}, {"member": "Cu", "r²SCAN": 0.66, "PBEsol": 0.71, "RPBE": 0.55}, {"member": "Zn", "r²SCAN": 0.52, "PBEsol": 0.53, "RPBE": 0.4}, {"member": "Ga", "r²SCAN": 0.35, "PBEsol": 0.39, "RPBE": 0.24}, {"member": "Ge", "note": "Its record lists a doubt.", "r²SCAN": 0.12, "PBEsol": 0.16, "RPBE": 0.13}, {"member": "Y", "note": "From both sites the guest relaxed to within 1 Å of one place, so it makes no hop between them."}, {"member": "Zr", "note": "The guest hardly rests at its start, as its path rises by under 0.05 eV, on the band or in the single points."}, {"member": "Nb", "r²SCAN": 0.31, "PBEsol": 0.37, "RPBE": 0.29}, {"member": "Mo", "note": "Its record lists a doubt.", "r²SCAN": 0.83, "PBEsol": 0.81, "RPBE": 0.77}, {"member": "Ru", "note": "Its record lists a doubt.", "r²SCAN": 1.16, "PBEsol": 1.26, "RPBE": 1.01}, {"member": "Rh", "r²SCAN": 0.84, "PBEsol": 0.99, "RPBE": 0.74}, {"member": "Pd", "r²SCAN": 0.54, "PBEsol": 0.69, "RPBE": 0.48}, {"member": "Ag", "r²SCAN": 0.37, "PBEsol": 0.46, "RPBE": 0.31}, {"member": "In", "r²SCAN": 0.21, "PBEsol": 0.25, "RPBE": 0.14}, {"member": "Sn", "note": "Its record lists a doubt.", "r²SCAN": 0.13, "PBEsol": 0.18, "RPBE": 0.16}, {"member": "Sb", "note": "Its record lists a doubt.", "r²SCAN": 0.12, "PBEsol": 0.18, "RPBE": 0.15}, {"member": "La", "note": "From both sites the guest relaxed to within 1 Å of one place, so it makes no hop between them."}, {"member": "Hf", "r²SCAN": 0.18, "PBEsol": 0.18, "RPBE": 0.16}, {"member": "Ta", "r²SCAN": 0.56, "PBEsol": 0.56, "RPBE": 0.53}, {"member": "W", "note": "Its record lists a doubt.", "r²SCAN": 1.03, "PBEsol": 1.0, "RPBE": 0.95}, {"member": "Re", "note": "Its record lists a doubt.", "r²SCAN": 1.5, "PBEsol": 1.43, "RPBE": 1.36}, {"member": "Ir", "r²SCAN": 1.13, "PBEsol": 1.27, "RPBE": 1.01}, {"member": "Pt", "r²SCAN": 0.8, "PBEsol": 0.93, "RPBE": 0.71}, {"member": "Au", "note": "Its record lists a doubt.", "r²SCAN": 0.5, "PBEsol": 0.61, "RPBE": 0.43}, {"member": "Bi", "note": "Its record lists a doubt.", "r²SCAN": 0.13, "PBEsol": 0.18, "RPBE": 0.16}]}, {"quantity": "the energy of forming the vacancy beside the guest and making the hop, over that for the host's own atom, in eV", "methods_and_checks": ["Plane-wave PAW DFT, on paths that a learned potential proposed, in cells of 100 to 120 atoms that learned potentials quenched. The other methods are single points on them, and PBEsol's and RPBE's are scaled to their own volumes. This sort of host hasn't been checked. In metallic glasses, changes between guests in the main method's mean activation over the host's own atom missed those in measured activation energies of diffusion by 105% of their size. Sites differ, and one guest's barriers in one host scatter by a median 60% of their mean."], "members": [{"member": "Li", "note": "Beside the vacancy the guest led to an arrangement that is lower for the host's own atom too, and that gain would count as binding."}, {"member": "Be", "note": "Its record lists a doubt.", "r²SCAN": -0.18, "PBEsol": -0.12, "RPBE": -0.13}, {"member": "B", "note": "The guest's places with and without the vacancy are 1.0 Å apart, so the difference between two sites might count as binding."}, {"member": "Na", "note": "From both sites the guest relaxed to within 1 Å of one place, so it makes no hop between them."}, {"member": "Al", "r²SCAN": -0.55, "PBEsol": -0.49, "RPBE": -0.56}, {"member": "Si", "r²SCAN": -0.51, "PBEsol": -0.47, "RPBE": -0.5}, {"member": "P", "note": "Its record lists a doubt.", "r²SCAN": -0.57, "PBEsol": -0.55, "RPBE": -0.46}, {"member": "K", "note": "From both sites the guest relaxed to within 1 Å of one place, so it makes no hop between them."}, {"member": "Ti", "note": "Beside the vacancy the guest led to an arrangement that is lower for the host's own atom too, and that gain would count as binding."}, {"member": "V", "r²SCAN": 0.01, "PBEsol": 0.17, "RPBE": 0.11}, {"member": "Cr"}, {"member": "Mn"}, {"member": "Fe"}, {"member": "Co"}, {"member": "Ni"}, {"member": "Cu", "r²SCAN": -0.56, "PBEsol": -0.46, "RPBE": -0.54}, {"member": "Zn", "r²SCAN": -0.72, "PBEsol": -0.66, "RPBE": -0.73}, {"member": "Ga", "r²SCAN": -0.83, "PBEsol": -0.77, "RPBE": -0.85}, {"member": "Ge", "note": "Its record lists a doubt.", "PBEsol": -1.0, "RPBE": -0.99}, {"member": "Y", "note": "From both sites the guest relaxed to within 1 Å of one place, so it makes no hop between them."}, {"member": "Zr", "note": "The guest hardly rests at its start, as its path rises by under 0.05 eV, on the band or in the single points."}, {"member": "Nb", "r²SCAN": -0.37, "PBEsol": -0.28, "RPBE": -0.33}, {"member": "Mo", "note": "Its record lists a doubt.", "r²SCAN": 0.08, "PBEsol": 0.12, "RPBE": 0.1}, {"member": "Ru", "note": "Its record lists a doubt.", "r²SCAN": 0.16, "PBEsol": 0.31, "RPBE": 0.13}, {"member": "Rh", "r²SCAN": -0.15, "PBEsol": 0.03, "RPBE": -0.14}, {"member": "Pd", "r²SCAN": -0.55, "PBEsol": -0.36, "RPBE": -0.52}, {"member": "Ag", "r²SCAN": -0.92, "PBEsol": -0.74, "RPBE": -0.88}, {"member": "In", "r²SCAN": -1.2, "PBEsol": -1.12, "RPBE": -1.19}, {"member": "Sn", "note": "Its record lists a doubt.", "r²SCAN": -1.4, "PBEsol": -1.29, "RPBE": -1.29}, {"member": "Sb", "note": "Its record lists a doubt.", "r²SCAN": -1.6, "PBEsol": -1.46, "RPBE": -1.45}, {"member": "La", "note": "From both sites the guest relaxed to within 1 Å of one place, so it makes no hop between them."}, {"member": "Hf", "r²SCAN": -0.58, "PBEsol": -0.59, "RPBE": -0.57}, {"member": "W", "note": "Its record lists a doubt.", "r²SCAN": 0.41, "PBEsol": 0.42, "RPBE": 0.4}, {"member": "Re", "note": "Its record lists a doubt.", "r²SCAN": 0.68, "PBEsol": 0.68, "RPBE": 0.64}, {"member": "Ir", "r²SCAN": 0.25, "PBEsol": 0.41, "RPBE": 0.24}, {"member": "Pt", "r²SCAN": -0.18, "PBEsol": -0.01, "RPBE": -0.18}, {"member": "Au", "note": "Its record lists a doubt.", "r²SCAN": -0.71, "PBEsol": -0.54, "RPBE": -0.69}, {"member": "Bi", "note": "Its record lists a doubt.", "r²SCAN": -1.89, "PBEsol": -1.75, "RPBE": -1.74}]}]}